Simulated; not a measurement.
{"material": "amorphous BeTiO₃ on GaN", "family": "amorphous insulators on GaN and silicon carbide", "design": {"channel": "GaN", "host": "Ti", "guest": "Be", "share": 0.5, "nitrogen": 0}, "what": "one periodic stack of amorphous BeTiO₃ and GaN(0001), with two interfaces", "formula": "Be25Ga120Ti25H18N120O84", "method": "Quenched from the melt with the learned potential PET-MAD, and partly relaxed in r²SCAN with the channel's inner planes held. The barriers use this stack's line-up, HSE06 edges for the channel, and dielectric-dependent PBE0 edges for the vibrating glass. The channel is two mirrored halves, whose backs are capped with hydrogen and face each other across a gap.", "check_against_measurements": {"summary": "Barriers for holes were compared with 18 photoemission values from three groups, mostly of simple oxides on GaN. A change of insulator within one group's values was 0.63 eV off, against 1.03 eV for predicting no change, but among the metal oxides alone it was hardly better than predicting no change. Barriers for electrons failed the same check (1.6 eV off, no better than no change), and oxynitrides, the interface's own dipole and the other properties are unchecked.", "properties": {"barrier for holes": {"bar": "missed, with an error in a change of 0.63 eV, where 0.5 was allowed and predicting no change gives 1.03", "least_change_taken_as_resolved": "0.65 eV"}}, "failed": {"barrier for electrons": "an error in a change of 1.63 eV, against a bar of 0.50 and 1.60 for predicting no change"}}, "known_limit": "Against 12 measured cases on GaN and SiC, ten of this method's conduction edges were within about 0.8 eV, as often high as low. MgO's was about 3 eV too low, and that of an oxide of Al and Ti 1.5 eV too high. So a change in the barrier for electrons between insulators was no better than predicting none.", "caveats": ["By our own rule, a cell is partly crystallised if its cations' strongest Bragg peak is over half a perfect crystal's. Glassy ones have 0.15 to 0.4 of it, and some lie between.", "The hybrid's gaps of these glasses can miss those of real films by about 2 eV either way. Silica's is 9.9 eV against a measured 8.9 (Afanas'ev and Stesmans, 2000), and MgO's barriers on GaN are 2.3 eV for holes and 0.1 for electrons, against a measured 1.2 and 2.8 (Supardan and colleagues, 2019)."], "against_photoemission": "This very pair wasn't compared. In the check's TiO₂ on GaN, the insulator's conduction edge over the channel's valence edge is 0.53 eV above one group's measured value, and the barrier for holes is 0.34 eV above one group's measured value. This design may miss by another amount.", "quench_ps": 14.4, "partly_crystallised": false, "strongest_bragg_peak_of_the_cations": 0.178, "barriers_ev": {"electrons": 1.189, "holes": 0.856}, "r2scan_gap_at_one_k_point_ev": 2.304, "largest_force_left_ev_angstrom": 0.082, "structure_from_learned_potential": {"lattice_angstrom": [[9.567, 5.524, 0.0], [-9.567, 5.524, 0.0], [0.0, 0.0, 45.345]], "sites_fractional": [["Ga", 0.9985, 0.5009, 0.619], ["Ga", 0.1595, 0.8313, 0.6205], ["Ga", 0.9932, 0.0013, 0.6182], ["Ga", 0.1653, 0.334, 0.6177], ["Ga", 0.329, 0.6658, 0.6181], ["Ga", 0.3309, 0.1671, 0.6164], ["Ga", 0.4952, 0.4981, 0.6166], ["Ga", 0.6655, 0.8363, 0.6184], ["Ga", 0.4959, 0.9975, 0.6205], ["Ga", 0.6682, 0.3308, 0.6167], ["Ga", 0.8289, 0.6648, 0.6188], ["Ga", 0.8295, 0.1644, 0.6185], ["N", 0.1629, 0.6679, 0.6047], ["N", 0.329, 0.9972, 0.6059], ["N", 0.1628, 0.1652, 0.6039], ["N", 0.3305, 0.4995, 0.6033], ["N", 0.497, 0.8325, 0.6048], ["N", 0.5009, 0.3327, 0.604], ["N", 0.6637, 0.6676, 0.605], ["N", 0.8295, 0.0002, 0.6035], ["N", 0.6618, 0.1618, 0.6042], ["N", 0.8313, 0.4997, 0.604], ["N", 0.9946, 0.8343, 0.6052], ["N", 0.9971, 0.3332, 0.6053], ["Ga", 0.1662, 0.667, 0.5618], ["Ga", 0.3329, 0.9986, 0.5621], ["Ga", 0.1658, 0.1664, 0.5611], ["Ga", 0.3329, 0.5002, 0.5609], ["Ga", 0.4997, 0.8333, 0.5618], ["Ga", 0.5005, 0.3333, 0.5609], ["Ga", 0.6668, 0.6674, 0.5616], ["Ga", 0.8329, 0.0, 0.561], ["Ga", 0.6658, 0.1652, 0.5614], ["Ga", 0.8335, 0.5003, 0.5612], ["Ga", 0.9996, 0.8336, 0.5619], ["Ga", 0.9995, 0.3335, 0.5618], ["N", 0.0, 0.5, 0.5474], ["N", 0.1667, 0.8333, 0.5474], ["N", 0.0, 0.0, 0.5474], ["N", 0.1667, 0.3333, 0.5474], ["N", 0.3333, 0.6667, 0.5474], ["N", 0.3333, 0.1667, 0.5474], ["N", 0.5, 0.5, 0.5474], ["N", 0.6667, 0.8333, 0.5474], ["N", 0.5, 0.0, 0.5474], ["N", 0.6667, 0.3333, 0.5474], ["N", 0.8333, 0.6667, 0.5474], ["N", 0.8333, 0.1667, 0.5474], ["Ga", 0.0, 0.5, 0.5042], ["Ga", 0.1667, 0.8333, 0.5042], ["Ga", 0.0, 0.0, 0.5042], ["Ga", 0.1667, 0.3333, 0.5042], ["Ga", 0.3333, 0.6667, 0.5042], ["Ga", 0.3333, 0.1667, 0.5042], ["Ga", 0.5, 0.5, 0.5042], ["Ga", 0.6667, 0.8333, 0.5042], ["Ga", 0.5, 0.0, 0.5042], ["Ga", 0.6667, 0.3333, 0.5042], ["Ga", 0.8333, 0.6667, 0.5042], ["Ga", 0.8333, 0.1667, 0.5042], ["N", 0.1667, 0.6667, 0.4901], ["N", 0.3333, 1.0, 0.4901], ["N", 0.1667, 0.1667, 0.4901], ["N", 0.3333, 0.5, 0.4901], ["N", 0.5, 0.8333, 0.4901], ["N", 0.5, 0.3333, 0.4901], ["N", 0.6667, 0.6667, 0.4901], ["N", 0.8333, 1.0, 0.4901], ["N", 0.6667, 0.1667, 0.4901], ["N", 0.8333, 0.5, 0.4901], ["N", 0.0, 0.8333, 0.4901], ["N", 1.0, 0.3333, 0.4901], ["Ga", 0.1667, 0.6667, 0.4469], ["Ga", 0.3333, 1.0, 0.4469], ["Ga", 0.1667, 0.1667, 0.4469], ["Ga", 0.3333, 0.5, 0.4469], ["Ga", 0.5, 0.8333, 0.4469], ["Ga", 0.5, 0.3333, 0.4469], ["Ga", 0.6667, 0.6667, 0.4469], ["Ga", 0.8333, 1.0, 0.4469], ["Ga", 0.6667, 0.1667, 0.4469], ["Ga", 0.8333, 0.5, 0.4469], ["Ga", 0.0, 0.8333, 0.4469], ["Ga", 1.0, 0.3333, 0.4469], ["N", 0.0, 0.5, 0.4328], ["N", 0.1667, 0.8333, 0.4328], ["N", 0.0, 0.0, 0.4328], ["N", 0.1667, 0.3333, 0.4328], ["N", 0.3333, 0.6667, 0.4328], ["N", 0.3333, 0.1667, 0.4328], ["N", 0.5, 0.5, 0.4328], ["N", 0.6667, 0.8333, 0.4328], ["N", 0.5, 0.0, 0.4328], ["N", 0.6667, 0.3333, 0.4328], ["N", 0.8333, 0.6667, 0.4328], ["N", 0.8333, 0.1667, 0.4328], ["Ga", 0.0, 0.5, 0.3897], ["Ga", 0.1667, 0.8333, 0.3897], ["Ga", 0.0, 0.0, 0.3897], ["Ga", 0.1667, 0.3333, 0.3897], ["Ga", 0.3333, 0.6667, 0.3897], ["Ga", 0.3333, 0.1667, 0.3897], ["Ga", 0.5, 0.5, 0.3897], ["Ga", 0.6667, 0.8333, 0.3897], ["Ga", 0.5, 0.0, 0.3897], ["Ga", 0.6667, 0.3333, 0.3897], ["Ga", 0.8333, 0.6667, 0.3897], ["Ga", 0.8333, 0.1667, 0.3897], ["N", 0.1667, 0.6667, 0.3755], ["N", 0.3333, 1.0, 0.3755], ["N", 0.1667, 0.1667, 0.3755], ["N", 0.3333, 0.5, 0.3755], ["N", 0.5, 0.8333, 0.3755], ["N", 0.5, 0.3333, 0.3755], ["N", 0.6667, 0.6667, 0.3755], ["N", 0.8333, 1.0, 0.3755], ["N", 0.6667, 0.1667, 0.3755], ["N", 0.8333, 0.5, 0.3755], ["N", 0.0, 0.8333, 0.3755], ["N", 1.0, 0.3333, 0.3755], ["H", 0.3333, 1.0, 0.353], ["H", 0.1667, 0.1667, 0.353], ["H", 0.3333, 0.5, 0.353], ["H", 0.5, 0.8333, 0.353], ["H", 0.6667, 0.6667, 0.353], ["H", 0.6667, 0.1667, 0.353], ["H", 0.8333, 0.5, 0.353], ["H", 0.0, 0.8333, 0.353], ["H", 1.0, 0.3333, 0.353], ["Ga", 0.998, 0.4959, 0.9996], ["Ga", 0.1642, 0.8292, 0.9974], ["Ga", 0.9979, 0.9934, 0.0009], ["Ga", 0.1664, 0.3344, 0.9996], ["Ga", 0.341, 0.6633, 0.9997], ["Ga", 0.3345, 0.1644, 0.0012], ["Ga", 0.5013, 0.497, 0.0009], ["Ga", 0.6696, 0.8359, 0.0003], ["Ga", 0.501, 0.9989, 0.0015], ["Ga", 0.671, 0.3376, 0.9998], ["Ga", 0.8344, 0.6663, 0.0041], ["Ga", 0.8391, 0.1669, 0.0003], ["N", 0.1702, 0.6642, 0.0116], ["N", 0.3306, 0.9948, 0.0138], ["N", 0.1653, 0.1652, 0.0126], ["N", 0.3337, 0.4954, 0.015], ["N", 0.5012, 0.8326, 0.0148], ["N", 0.5022, 0.3307, 0.0151], ["N", 0.6654, 0.6669, 0.0143], ["N", 0.835, 0.9998, 0.0151], ["N", 0.6708, 0.1687, 0.0129], ["N", 0.8352, 0.4985, 0.0158], ["N", 0.0042, 0.8326, 0.0155], ["N", 0.0023, 0.3334, 0.0149], ["Ga", 0.1671, 0.6666, 0.056], ["Ga", 0.3324, 0.9986, 0.057], ["Ga", 0.1663, 0.167, 0.0567], ["Ga", 0.3331, 0.4993, 0.0574], ["Ga", 0.5001, 0.8327, 0.0575], ["Ga", 0.5007, 0.3331, 0.0575], ["Ga", 0.6659, 0.6668, 0.0575], ["Ga", 0.8335, 0.0, 0.0575], ["Ga", 0.6678, 0.1676, 0.0568], ["Ga", 0.8336, 0.499, 0.058], ["Ga", 0.0017, 0.8339, 0.0579], ["Ga", 0.0005, 0.3336, 0.0574], ["N", 0.0, 0.5, 0.0714], ["N", 0.1667, 0.8333, 0.0714], ["N", 0.0, 0.0, 0.0714], ["N", 0.1667, 0.3333, 0.0714], ["N", 0.3333, 0.6667, 0.0714], ["N", 0.3333, 0.1667, 0.0714], ["N", 0.5, 0.5, 0.0714], ["N", 0.6667, 0.8333, 0.0714], ["N", 0.5, 0.0, 0.0714], ["N", 0.6667, 0.3333, 0.0714], ["N", 0.8333, 0.6667, 0.0714], ["N", 0.8333, 0.1667, 0.0714], ["Ga", 0.0, 0.5, 0.1146], ["Ga", 0.1667, 0.8333, 0.1146], ["Ga", 0.0, 0.0, 0.1146], ["Ga", 0.1667, 0.3333, 0.1146], ["Ga", 0.3333, 0.6667, 0.1146], ["Ga", 0.3333, 0.1667, 0.1146], ["Ga", 0.5, 0.5, 0.1146], ["Ga", 0.6667, 0.8333, 0.1146], ["Ga", 0.5, 0.0, 0.1146], ["Ga", 0.6667, 0.3333, 0.1146], ["Ga", 0.8333, 0.6667, 0.1146], ["Ga", 0.8333, 0.1667, 0.1146], ["N", 0.1667, 0.6667, 0.1287], ["N", 0.3333, 1.0, 0.1287], ["N", 0.1667, 0.1667, 0.1287], ["N", 0.3333, 0.5, 0.1287], ["N", 0.5, 0.8333, 0.1287], ["N", 0.5, 0.3333, 0.1287], ["N", 0.6667, 0.6667, 0.1287], ["N", 0.8333, 1.0, 0.1287], ["N", 0.6667, 0.1667, 0.1287], ["N", 0.8333, 0.5, 0.1287], ["N", 0.0, 0.8333, 0.1287], ["N", 1.0, 0.3333, 0.1287], ["Ga", 0.1667, 0.6667, 0.1718], ["Ga", 0.3333, 1.0, 0.1718], ["Ga", 0.1667, 0.1667, 0.1718], ["Ga", 0.3333, 0.5, 0.1718], ["Ga", 0.5, 0.8333, 0.1718], ["Ga", 0.5, 0.3333, 0.1718], ["Ga", 0.6667, 0.6667, 0.1718], ["Ga", 0.8333, 1.0, 0.1718], ["Ga", 0.6667, 0.1667, 0.1718], ["Ga", 0.8333, 0.5, 0.1718], ["Ga", 0.0, 0.8333, 0.1718], ["Ga", 1.0, 0.3333, 0.1718], ["N", 0.0, 0.5, 0.1859], ["N", 0.1667, 0.8333, 0.1859], ["N", 0.0, 0.0, 0.1859], ["N", 0.1667, 0.3333, 0.1859], ["N", 0.3333, 0.6667, 0.1859], ["N", 0.3333, 0.1667, 0.1859], ["N", 0.5, 0.5, 0.1859], ["N", 0.6667, 0.8333, 0.1859], ["N", 0.5, 0.0, 0.1859], ["N", 0.6667, 0.3333, 0.1859], ["N", 0.8333, 0.6667, 0.1859], ["N", 0.8333, 0.1667, 0.1859], ["Ga", 0.0, 0.5, 0.2291], ["Ga", 0.1667, 0.8333, 0.2291], ["Ga", 0.0, 0.0, 0.2291], ["Ga", 0.1667, 0.3333, 0.2291], ["Ga", 0.3333, 0.6667, 0.2291], ["Ga", 0.3333, 0.1667, 0.2291], ["Ga", 0.5, 0.5, 0.2291], ["Ga", 0.6667, 0.8333, 0.2291], ["Ga", 0.5, 0.0, 0.2291], ["Ga", 0.6667, 0.3333, 0.2291], ["Ga", 0.8333, 0.6667, 0.2291], ["Ga", 0.8333, 0.1667, 0.2291], ["N", 0.1667, 0.6667, 0.2432], ["N", 0.3333, 1.0, 0.2432], ["N", 0.1667, 0.1667, 0.2432], ["N", 0.3333, 0.5, 0.2432], ["N", 0.5, 0.8333, 0.2432], ["N", 0.5, 0.3333, 0.2432], ["N", 0.6667, 0.6667, 0.2432], ["N", 0.8333, 1.0, 0.2432], ["N", 0.6667, 0.1667, 0.2432], ["N", 0.8333, 0.5, 0.2432], ["N", 0.0, 0.8333, 0.2432], ["N", 1.0, 0.3333, 0.2432], ["H", 0.3333, 1.0, 0.2657], ["H", 0.1667, 0.1667, 0.2657], ["H", 0.3333, 0.5, 0.2657], ["H", 0.5, 0.8333, 0.2657], ["H", 0.6667, 0.6667, 0.2657], ["H", 0.6667, 0.1667, 0.2657], ["H", 0.8333, 0.5, 0.2657], ["H", 0.0, 0.8333, 0.2657], ["H", 1.0, 0.3333, 0.2657], ["O", 0.4959, 0.9735, 0.6607], ["Be", 0.1686, 0.3383, 0.7299], ["Ti", 0.7347, 0.3723, 0.7873], ["O", 0.8751, 0.5453, 0.7168], ["O", 0.6774, 0.377, 0.9588], ["O", 0.8292, 0.0321, 0.7091], ["O", 0.6822, 0.35, 0.7515], ["O", 0.4004, 0.6533, 0.9613], ["O", 0.2078, 0.4727, 0.7109], ["O", 0.3316, 0.8906, 0.91], ["O", 0.4876, 0.639, 0.701], ["O", 0.3417, 0.1418, 0.8722], ["O", 0.0905, 0.7504, 0.7112], ["O", 0.1418, 0.6381, 0.8849], ["O", 0.1521, 0.2512, 0.8747], ["O", 0.0836, 0.5067, 0.7728], ["Ti", 0.7252, 0.0697, 0.8716], ["O", 0.4757, 0.2125, 0.7061], ["O", 0.4032, 0.3591, 0.9126], ["Be", 0.0143, 0.2374, 0.8922], ["Ti", 0.8571, 0.0126, 0.9387], ["O", 0.6835, 0.8627, 0.6594], ["O", 0.7171, 0.7461, 0.7994], ["Be", 0.7544, 0.2409, 0.6745], ["O", 0.9982, 0.3514, 0.9112], ["Be", 0.9963, 0.3404, 0.9465], ["Ti", 0.3151, 0.5114, 0.6809], ["O", 0.3288, 0.189, 0.6573], ["O", 0.9554, 0.9447, 0.9612], ["O", 0.3322, 0.1774, 0.7614], ["O", 0.5362, 0.8935, 0.7061], ["Be", 0.7313, 0.0871, 0.7859], ["O", 0.576, 0.1108, 0.8614], ["Be", 0.2395, 0.8037, 0.7312], ["O", 0.4868, 0.4888, 0.7839], ["O", 0.9053, 0.5988, 0.9186], ["Be", 0.8095, 0.9134, 0.7994], ["Be", 0.5127, 0.4393, 0.8861], ["O", 0.8549, 0.4291, 0.8677], ["O", 0.8155, 0.6475, 0.6597], ["Be", 0.7743, 0.3853, 0.7236], ["O", 0.186, 0.3341, 0.6584], ["O", 0.5022, 0.992, 0.9611], ["O", 0.2509, 0.2177, 0.8204], ["Be", 0.9797, 0.8924, 0.8379], ["O", 0.507, 0.8212, 0.915], ["Ti", 0.2528, 0.6683, 0.7758], ["O", 0.3122, 0.6418, 0.6579], ["Be", 0.5459, 0.6587, 0.7825], ["O", 0.3229, 0.948, 0.7116], ["Ti", 0.3093, 0.1241, 0.7243], ["O", 0.5862, 0.3646, 0.8733], ["Ti", 0.0613, 0.1708, 0.8373], ["O", 0.1645, 0.3731, 0.9585], ["O", 0.1211, 0.8098, 0.6602], ["O", 0.0229, 0.8056, 0.8152], ["O", 0.775, 0.7732, 0.7069], ["Be", 0.1717, 0.8879, 0.6913], ["O", 0.4077, 0.672, 0.7954], ["Be", 0.4491, 0.9567, 0.6949], ["O", 0.9179, 0.8345, 0.7524], ["O", 0.2109, 0.3488, 0.7649], ["Ti", 0.9753, 0.5007, 0.8964], ["O", 0.5659, 0.2445, 0.806], ["Ti", 0.8283, 0.6707, 0.8115], ["Be", 0.2649, 0.0988, 0.8393], ["O", 0.3556, 0.1708, 0.9609], ["O", 0.8927, 0.1734, 0.9605], ["O", 0.822, 0.8202, 0.9144], ["Ti", 0.9502, 0.7849, 0.9354], ["Ti", 0.7229, 0.7626, 0.8785], ["O", 0.8196, 0.2552, 0.7846], ["Be", 0.5069, 0.2032, 0.8806], ["O", 0.8495, 0.652, 0.9646], ["O", 0.1461, 0.0122, 0.6998], ["O", 0.7177, 0.066, 0.9114], ["O", 0.578, 0.5967, 0.8813], ["Be", 0.5749, 0.8965, 0.6738], ["O", 0.8059, 0.1481, 0.6589], ["Be", 0.5283, 0.7811, 0.946], ["Ti", 0.334, 0.7217, 0.8918], ["Ti", 0.9598, 0.6315, 0.6803], ["O", 0.4026, 0.7537, 0.8562], ["O", 0.9948, 0.1043, 0.9124], ["O", 0.3039, 0.9983, 0.8214], ["Ti", 0.5181, 0.0034, 0.9233], ["O", 0.5985, 0.7615, 0.7502], ["Ti", 0.3358, 0.4754, 0.9386], ["Be", 0.3683, 0.728, 0.8239], ["O", 0.489, 0.4833, 0.6576], ["Be", 0.2145, 0.8926, 0.9278], ["O", 0.9078, 0.1761, 0.8629], ["O", 0.8448, 0.7553, 0.8522], ["Be", 0.1814, 0.8448, 0.8119], ["O", 0.6922, 0.8992, 0.8626], ["O", 0.9306, 0.9924, 0.8211], ["O", 0.9836, 0.0447, 0.6582], ["Be", 0.7244, 0.4294, 0.8564], ["O", 0.6223, 0.478, 0.7013], ["O", 0.9982, 0.2595, 0.7366], ["Ti", 0.645, 0.6417, 0.6858], ["O", 0.0553, 0.2905, 0.8128], ["O", 0.314, 0.5516, 0.9069], ["O", 0.7866, 0.2656, 0.7073], ["Be", 0.8653, 0.1865, 0.7177], ["Be", 0.4847, 0.7583, 0.726], ["O", 0.1142, 0.9352, 0.9126], ["O", 0.246, 0.7474, 0.8118], ["Be", 0.8413, 0.5095, 0.9502], ["Ti", 0.5001, 0.0783, 0.8225], ["O", 0.8645, 0.5824, 0.7778], ["Ti", 0.1769, 0.104, 0.8906], ["O", 0.7392, 0.4922, 0.8245], ["O", 0.675, 0.8656, 0.96], ["O", 0.2446, 0.2594, 0.7105], ["Ti", 0.0201, 0.3255, 0.7753], ["O", 0.6617, 0.3045, 0.6584], ["O", 0.334, 0.7347, 0.7395], ["O", 0.7997, 0.0037, 0.7738], ["O", 0.4813, 0.4631, 0.9609], ["O", 0.9511, 0.4523, 0.9602], ["Ti", 0.4952, 0.3027, 0.9408], ["Ti", 0.5258, 0.3357, 0.6767], ["Ti", 0.3382, 0.3212, 0.7851], ["Ti", 0.1643, 0.162, 0.6757], ["O", 0.1565, 0.7838, 0.7625], ["O", 0.9775, 0.5069, 0.6593], ["O", 0.1032, 0.0137, 0.8556], ["O", 0.52, 0.1756, 0.9151], ["Ti", 0.9719, 0.7069, 0.7476], ["Be", 0.8325, 0.0201, 0.6733], ["O", 0.1359, 0.8232, 0.9569], ["Ti", 0.7808, 0.8841, 0.7389], ["O", 0.5928, 0.0108, 0.8034]]}, "structure_after_r2scan": {"lattice_angstrom": [[9.567, 5.524, 0.0], [-9.567, 5.524, 0.0], [0.0, 0.0, 45.345]], "sites_fractional": [["Ga", 0.9983, 0.502, 0.6193], ["Ga", 0.1605, 0.832, 0.621], ["Ga", 0.9934, 0.0021, 0.6185], ["Ga", 0.1656, 0.335, 0.6181], ["Ga", 0.3294, 0.6664, 0.6181], ["Ga", 0.3307, 0.1675, 0.6167], ["Ga", 0.4951, 0.4989, 0.6168], ["Ga", 0.6655, 0.8367, 0.6185], ["Ga", 0.496, 0.9978, 0.6204], ["Ga", 0.6681, 0.3309, 0.6169], ["Ga", 0.8297, 0.6656, 0.6191], ["Ga", 0.8293, 0.1651, 0.6186], ["N", 0.1632, 0.6686, 0.6049], ["N", 0.3292, 0.9979, 0.606], ["N", 0.163, 0.1662, 0.604], ["N", 0.3305, 0.4999, 0.6034], ["N", 0.4973, 0.8332, 0.6047], ["N", 0.5008, 0.3333, 0.6042], ["N", 0.6641, 0.668, 0.6051], ["N", 0.8299, 0.0009, 0.6036], ["N", 0.6618, 0.1623, 0.6041], ["N", 0.8314, 0.5003, 0.6042], ["N", 0.9958, 0.8352, 0.6055], ["N", 0.9973, 0.3342, 0.6055], ["Ga", 0.1661, 0.6671, 0.5619], ["Ga", 0.3328, 0.9987, 0.5622], ["Ga", 0.1657, 0.1665, 0.5612], ["Ga", 0.3328, 0.5002, 0.561], ["Ga", 0.4998, 0.8335, 0.5618], ["Ga", 0.5005, 0.3334, 0.5611], ["Ga", 0.667, 0.6675, 0.5617], ["Ga", 0.833, 0.0002, 0.5612], ["Ga", 0.6657, 0.1653, 0.5614], ["Ga", 0.8335, 0.5004, 0.5614], ["Ga", 0.9998, 0.8338, 0.5622], ["Ga", 0.9996, 0.3337, 0.562], ["N", 0.0, 0.5, 0.5474], ["N", 0.1667, 0.8333, 0.5474], ["N", 0.0, 0.0, 0.5474], ["N", 0.1667, 0.3333, 0.5474], ["N", 0.3333, 0.6667, 0.5474], ["N", 0.3333, 0.1667, 0.5474], ["N", 0.5, 0.5, 0.5474], ["N", 0.6667, 0.8333, 0.5474], ["N", 0.5, 0.0, 0.5474], ["N", 0.6667, 0.3333, 0.5474], ["N", 0.8333, 0.6667, 0.5474], ["N", 0.8333, 0.1667, 0.5474], ["Ga", 0.0, 0.5, 0.5042], ["Ga", 0.1667, 0.8333, 0.5042], ["Ga", 0.0, 0.0, 0.5042], ["Ga", 0.1667, 0.3333, 0.5042], ["Ga", 0.3333, 0.6667, 0.5042], ["Ga", 0.3333, 0.1667, 0.5042], ["Ga", 0.5, 0.5, 0.5042], ["Ga", 0.6667, 0.8333, 0.5042], ["Ga", 0.5, 0.0, 0.5042], ["Ga", 0.6667, 0.3333, 0.5042], ["Ga", 0.8333, 0.6667, 0.5042], ["Ga", 0.8333, 0.1667, 0.5042], ["N", 0.1667, 0.6667, 0.4901], ["N", 0.3333, 1.0, 0.4901], ["N", 0.1667, 0.1667, 0.4901], ["N", 0.3333, 0.5, 0.4901], ["N", 0.5, 0.8333, 0.4901], ["N", 0.5, 0.3333, 0.4901], ["N", 0.6667, 0.6667, 0.4901], ["N", 0.8333, 1.0, 0.4901], ["N", 0.6667, 0.1667, 0.4901], ["N", 0.8333, 0.5, 0.4901], ["N", 0.0, 0.8333, 0.4901], ["N", 1.0, 0.3333, 0.4901], ["Ga", 0.1667, 0.6667, 0.4469], ["Ga", 0.3333, 1.0, 0.4469], ["Ga", 0.1667, 0.1667, 0.4469], ["Ga", 0.3333, 0.5, 0.4469], ["Ga", 0.5, 0.8333, 0.4469], ["Ga", 0.5, 0.3333, 0.4469], ["Ga", 0.6667, 0.6667, 0.4469], ["Ga", 0.8333, 1.0, 0.4469], ["Ga", 0.6667, 0.1667, 0.4469], ["Ga", 0.8333, 0.5, 0.4469], ["Ga", 0.0, 0.8333, 0.4469], ["Ga", 1.0, 0.3333, 0.4469], ["N", 0.0, 0.5, 0.4328], ["N", 0.1667, 0.8333, 0.4328], ["N", 0.0, 0.0, 0.4328], ["N", 0.1667, 0.3333, 0.4328], ["N", 0.3333, 0.6667, 0.4328], ["N", 0.3333, 0.1667, 0.4328], ["N", 0.5, 0.5, 0.4328], ["N", 0.6667, 0.8333, 0.4328], ["N", 0.5, 0.0, 0.4328], ["N", 0.6667, 0.3333, 0.4328], ["N", 0.8333, 0.6667, 0.4328], ["N", 0.8333, 0.1667, 0.4328], ["Ga", 0.0, 0.5, 0.3897], ["Ga", 0.1667, 0.8333, 0.3897], ["Ga", 0.0, 0.0, 0.3897], ["Ga", 0.1667, 0.3333, 0.3897], ["Ga", 0.3333, 0.6667, 0.3897], ["Ga", 0.3333, 0.1667, 0.3897], ["Ga", 0.5, 0.5, 0.3897], ["Ga", 0.6667, 0.8333, 0.3897], ["Ga", 0.5, 0.0, 0.3897], ["Ga", 0.6667, 0.3333, 0.3897], ["Ga", 0.8333, 0.6667, 0.3897], ["Ga", 0.8333, 0.1667, 0.3897], ["N", 0.1667, 0.6667, 0.3755], ["N", 0.3333, 1.0, 0.3755], ["N", 0.1667, 0.1667, 0.3755], ["N", 0.3333, 0.5, 0.3755], ["N", 0.5, 0.8333, 0.3755], ["N", 0.5, 0.3333, 0.3755], ["N", 0.6667, 0.6667, 0.3755], ["N", 0.8333, 1.0, 0.3755], ["N", 0.6667, 0.1667, 0.3755], ["N", 0.8333, 0.5, 0.3755], ["N", 0.0, 0.8333, 0.3755], ["N", 1.0, 0.3333, 0.3755], ["H", 0.3333, 1.0, 0.353], ["H", 0.1667, 0.1667, 0.353], ["H", 0.3333, 0.5, 0.353], ["H", 0.5, 0.8333, 0.353], ["H", 0.6667, 0.6667, 0.353], ["H", 0.6667, 0.1667, 0.353], ["H", 0.8333, 0.5, 0.353], ["H", 0.0, 0.8333, 0.353], ["H", 1.0, 0.3333, 0.353], ["Ga", 0.0001, 0.4976, 0.9994], ["Ga", 0.1665, 0.8317, 0.9973], ["Ga", 0.9995, 0.995, 0.0006], ["Ga", 0.1687, 0.3366, 0.9995], ["Ga", 0.3435, 0.6654, 0.9995], ["Ga", 0.3372, 0.1668, 0.0008], ["Ga", 0.5027, 0.4988, 0.0008], ["Ga", 0.6715, 0.838, 1.0], ["Ga", 0.5029, 0.001, 0.0012], ["Ga", 0.6729, 0.3397, 0.9994], ["Ga", 0.8366, 0.6683, 0.0037], ["Ga", 0.8411, 0.1685, 0.9999], ["N", 0.1723, 0.6662, 0.0114], ["N", 0.3328, 0.9971, 0.0136], ["N", 0.1675, 0.1669, 0.0124], ["N", 0.3356, 0.4976, 0.0149], ["N", 0.5034, 0.8349, 0.0146], ["N", 0.5044, 0.3328, 0.015], ["N", 0.6676, 0.6688, 0.0141], ["N", 0.8371, 0.0017, 0.0149], ["N", 0.6729, 0.1707, 0.0127], ["N", 0.8372, 0.5004, 0.0156], ["N", 0.0063, 0.8345, 0.0153], ["N", 0.0041, 0.3349, 0.0148], ["Ga", 0.1675, 0.6669, 0.0559], ["Ga", 0.3325, 0.9988, 0.0568], ["Ga", 0.1666, 0.1671, 0.0566], ["Ga", 0.3333, 0.4995, 0.0574], ["Ga", 0.5003, 0.8332, 0.0573], ["Ga", 0.5011, 0.3335, 0.0574], ["Ga", 0.6661, 0.6671, 0.0573], ["Ga", 0.8336, 0.0003, 0.0574], ["Ga", 0.6681, 0.1679, 0.0566], ["Ga", 0.8337, 0.4992, 0.0578], ["Ga", 0.0018, 0.8341, 0.0577], ["Ga", 0.0007, 0.3338, 0.0573], ["N", 0.0, 0.5, 0.0714], ["N", 0.1667, 0.8333, 0.0714], ["N", 0.0, 0.0, 0.0714], ["N", 0.1667, 0.3333, 0.0714], ["N", 0.3333, 0.6667, 0.0714], ["N", 0.3333, 0.1667, 0.0714], ["N", 0.5, 0.5, 0.0714], ["N", 0.6667, 0.8333, 0.0714], ["N", 0.5, 0.0, 0.0714], ["N", 0.6667, 0.3333, 0.0714], ["N", 0.8333, 0.6667, 0.0714], ["N", 0.8333, 0.1667, 0.0714], ["Ga", 0.0, 0.5, 0.1146], ["Ga", 0.1667, 0.8333, 0.1146], ["Ga", 0.0, 0.0, 0.1146], ["Ga", 0.1667, 0.3333, 0.1146], ["Ga", 0.3333, 0.6667, 0.1146], ["Ga", 0.3333, 0.1667, 0.1146], ["Ga", 0.5, 0.5, 0.1146], ["Ga", 0.6667, 0.8333, 0.1146], ["Ga", 0.5, 0.0, 0.1146], ["Ga", 0.6667, 0.3333, 0.1146], ["Ga", 0.8333, 0.6667, 0.1146], ["Ga", 0.8333, 0.1667, 0.1146], ["N", 0.1667, 0.6667, 0.1287], ["N", 0.3333, 1.0, 0.1287], ["N", 0.1667, 0.1667, 0.1287], ["N", 0.3333, 0.5, 0.1287], ["N", 0.5, 0.8333, 0.1287], ["N", 0.5, 0.3333, 0.1287], ["N", 0.6667, 0.6667, 0.1287], ["N", 0.8333, 1.0, 0.1287], ["N", 0.6667, 0.1667, 0.1287], ["N", 0.8333, 0.5, 0.1287], ["N", 0.0, 0.8333, 0.1287], ["N", 1.0, 0.3333, 0.1287], ["Ga", 0.1667, 0.6667, 0.1718], ["Ga", 0.3333, 1.0, 0.1718], ["Ga", 0.1667, 0.1667, 0.1718], ["Ga", 0.3333, 0.5, 0.1718], ["Ga", 0.5, 0.8333, 0.1718], ["Ga", 0.5, 0.3333, 0.1718], ["Ga", 0.6667, 0.6667, 0.1718], ["Ga", 0.8333, 1.0, 0.1718], ["Ga", 0.6667, 0.1667, 0.1718], ["Ga", 0.8333, 0.5, 0.1718], ["Ga", 0.0, 0.8333, 0.1718], ["Ga", 1.0, 0.3333, 0.1718], ["N", 0.0, 0.5, 0.1859], ["N", 0.1667, 0.8333, 0.1859], ["N", 0.0, 0.0, 0.1859], ["N", 0.1667, 0.3333, 0.1859], ["N", 0.3333, 0.6667, 0.1859], ["N", 0.3333, 0.1667, 0.1859], ["N", 0.5, 0.5, 0.1859], ["N", 0.6667, 0.8333, 0.1859], ["N", 0.5, 0.0, 0.1859], ["N", 0.6667, 0.3333, 0.1859], ["N", 0.8333, 0.6667, 0.1859], ["N", 0.8333, 0.1667, 0.1859], ["Ga", 0.0, 0.5, 0.2291], ["Ga", 0.1667, 0.8333, 0.2291], ["Ga", 0.0, 0.0, 0.2291], ["Ga", 0.1667, 0.3333, 0.2291], ["Ga", 0.3333, 0.6667, 0.2291], ["Ga", 0.3333, 0.1667, 0.2291], ["Ga", 0.5, 0.5, 0.2291], ["Ga", 0.6667, 0.8333, 0.2291], ["Ga", 0.5, 0.0, 0.2291], ["Ga", 0.6667, 0.3333, 0.2291], ["Ga", 0.8333, 0.6667, 0.2291], ["Ga", 0.8333, 0.1667, 0.2291], ["N", 0.1667, 0.6667, 0.2432], ["N", 0.3333, 1.0, 0.2432], ["N", 0.1667, 0.1667, 0.2432], ["N", 0.3333, 0.5, 0.2432], ["N", 0.5, 0.8333, 0.2432], ["N", 0.5, 0.3333, 0.2432], ["N", 0.6667, 0.6667, 0.2432], ["N", 0.8333, 1.0, 0.2432], ["N", 0.6667, 0.1667, 0.2432], ["N", 0.8333, 0.5, 0.2432], ["N", 0.0, 0.8333, 0.2432], ["N", 1.0, 0.3333, 0.2432], ["H", 0.3333, 1.0, 0.2657], ["H", 0.1667, 0.1667, 0.2657], ["H", 0.3333, 0.5, 0.2657], ["H", 0.5, 0.8333, 0.2657], ["H", 0.6667, 0.6667, 0.2657], ["H", 0.6667, 0.1667, 0.2657], ["H", 0.8333, 0.5, 0.2657], ["H", 0.0, 0.8333, 0.2657], ["H", 1.0, 0.3333, 0.2657], ["O", 0.4959, 0.9743, 0.6607], ["Be", 0.1707, 0.3446, 0.7299], ["Ti", 0.737, 0.3795, 0.7867], ["O", 0.8807, 0.5528, 0.717], ["O", 0.6816, 0.3815, 0.9586], ["O", 0.8318, 0.0385, 0.709], ["O", 0.6844, 0.3561, 0.7508], ["O", 0.404, 0.6569, 0.9611], ["O", 0.2107, 0.4796, 0.7109], ["O", 0.3351, 0.8948, 0.9099], ["O", 0.4898, 0.64, 0.7016], ["O", 0.3492, 0.1462, 0.87], ["O", 0.0974, 0.7567, 0.7126], ["O", 0.1462, 0.6426, 0.885], ["O", 0.1593, 0.2551, 0.8745], ["O", 0.0858, 0.5165, 0.7733], ["Ti", 0.731, 0.0771, 0.8708], ["O", 0.4774, 0.219, 0.7064], ["O", 0.41, 0.3665, 0.9119], ["Be", 0.0204, 0.2405, 0.892], ["Ti", 0.8612, 0.0164, 0.9381], ["O", 0.6825, 0.8619, 0.6596], ["O", 0.7224, 0.7533, 0.7988], ["Be", 0.756, 0.2445, 0.6746], ["O", 0.0062, 0.3556, 0.9112], ["Be", 0.001, 0.3438, 0.9463], ["Ti", 0.3184, 0.5151, 0.681], ["O", 0.3292, 0.1911, 0.6574], ["O", 0.9586, 0.9483, 0.9608], ["O", 0.3328, 0.1845, 0.7613], ["O", 0.5371, 0.8943, 0.7059], ["Be", 0.7355, 0.0953, 0.7855], ["O", 0.581, 0.1168, 0.8607], ["Be", 0.2461, 0.8158, 0.7332], ["O", 0.4969, 0.4941, 0.7839], ["O", 0.9114, 0.6037, 0.9185], ["Be", 0.8146, 0.9207, 0.7987], ["Be", 0.5193, 0.4461, 0.8854], ["O", 0.8588, 0.4287, 0.8683], ["O", 0.8206, 0.6537, 0.6599], ["Be", 0.7786, 0.3926, 0.7233], ["O", 0.1882, 0.3375, 0.6586], ["O", 0.5068, 0.9979, 0.9609], ["O", 0.2552, 0.2255, 0.8197], ["Be", 0.9867, 0.8996, 0.8361], ["O", 0.5107, 0.8257, 0.915], ["Ti", 0.2641, 0.6693, 0.7765], ["O", 0.3201, 0.6479, 0.658], ["Be", 0.5563, 0.6642, 0.7825], ["O", 0.3283, 0.9549, 0.7122], ["Ti", 0.311, 0.1296, 0.7244], ["O", 0.5932, 0.3712, 0.8731], ["Ti", 0.0664, 0.1778, 0.8367], ["O", 0.1687, 0.3765, 0.9585], ["O", 0.1264, 0.8133, 0.661], ["O", 0.0269, 0.8126, 0.8131], ["O", 0.7782, 0.7782, 0.7068], ["Be", 0.1772, 0.892, 0.692], ["O", 0.4156, 0.6732, 0.7963], ["Be", 0.451, 0.9588, 0.6949], ["O", 0.9228, 0.8454, 0.7522], ["O", 0.2184, 0.364, 0.7646], ["Ti", 0.9809, 0.5034, 0.8967], ["O", 0.5715, 0.2528, 0.8059], ["Ti", 0.8342, 0.6772, 0.8113], ["Be", 0.2692, 0.1028, 0.8372], ["O", 0.3621, 0.1761, 0.9606], ["O", 0.8954, 0.1765, 0.9603], ["O", 0.8266, 0.8244, 0.914], ["Ti", 0.9546, 0.7889, 0.9348], ["Ti", 0.7298, 0.77, 0.8778], ["O", 0.8233, 0.2632, 0.7843], ["Be", 0.5134, 0.2085, 0.8797], ["O", 0.8543, 0.6564, 0.9643], ["O", 0.1489, 0.0157, 0.6997], ["O", 0.7208, 0.0717, 0.9106], ["O", 0.5848, 0.6037, 0.8807], ["Be", 0.5727, 0.8951, 0.6735], ["O", 0.8061, 0.1502, 0.659], ["Be", 0.5322, 0.7844, 0.9457], ["Ti", 0.3381, 0.7269, 0.8915], ["Ti", 0.9645, 0.6379, 0.6808], ["O", 0.4094, 0.7611, 0.8561], ["O", 0.9982, 0.107, 0.912], ["O", 0.3073, 0.006, 0.8177], ["Ti", 0.5221, 0.008, 0.9229], ["O", 0.6016, 0.7655, 0.7502], ["Ti", 0.3398, 0.4789, 0.9382], ["Be", 0.3774, 0.737, 0.8238], ["O", 0.49, 0.4861, 0.6577], ["Be", 0.2192, 0.8983, 0.9277], ["O", 0.9153, 0.1818, 0.8627], ["O", 0.8526, 0.7641, 0.8514], ["Be", 0.186, 0.8521, 0.8039], ["O", 0.6988, 0.9065, 0.862], ["O", 0.9367, 0.0006, 0.8202], ["O", 0.9844, 0.048, 0.6584], ["Be", 0.7318, 0.4337, 0.8563], ["O", 0.6278, 0.4829, 0.7007], ["O", 0.0024, 0.2663, 0.7365], ["Ti", 0.6487, 0.6478, 0.6857], ["O", 0.0606, 0.2998, 0.8125], ["O", 0.3194, 0.5583, 0.9069], ["O", 0.79, 0.2716, 0.7073], ["Be", 0.8685, 0.1924, 0.7179], ["Be", 0.4878, 0.7616, 0.7262], ["O", 0.1203, 0.9424, 0.9125], ["O", 0.2581, 0.7578, 0.8104], ["Be", 0.8467, 0.5149, 0.95], ["Ti", 0.502, 0.0839, 0.8217], ["O", 0.8657, 0.59, 0.7769], ["Ti", 0.1857, 0.1079, 0.889], ["O", 0.7515, 0.4983, 0.8246], ["O", 0.6784, 0.8689, 0.9598], ["O", 0.2444, 0.2634, 0.7108], ["Ti", 0.0237, 0.3349, 0.7752], ["O", 0.6625, 0.3059, 0.6584], ["O", 0.3387, 0.7439, 0.7406], ["O", 0.8024, 0.0107, 0.7732], ["O", 0.4839, 0.4661, 0.9608], ["O", 0.9553, 0.4561, 0.9599], ["Ti", 0.5004, 0.308, 0.9402], ["Ti", 0.528, 0.3401, 0.6767], ["Ti", 0.3423, 0.3305, 0.7848], ["Ti", 0.1647, 0.1645, 0.6759], ["O", 0.1641, 0.8047, 0.7645], ["O", 0.9782, 0.5108, 0.6596], ["O", 0.1101, 0.0184, 0.8543], ["O", 0.5229, 0.1799, 0.9144], ["Ti", 0.9772, 0.7176, 0.7479], ["Be", 0.8337, 0.0252, 0.6735], ["O", 0.1404, 0.8285, 0.9567], ["Ti", 0.7839, 0.8903, 0.7387], ["O", 0.5966, 0.0178, 0.8028]]}, "definitions": "The barrier for holes is the channel's valence edge less the insulator's, and that for electrons is the insulator's conduction edge less the channel's. By our own rule, the glass's valence edge passes over one filled level for every 20 anions, which in oxides usually puts it 0.2 to 0.7 eV under the highest, and with nitrogen can put it further. Its conduction edge passes over up to as many empty levels that are spread over fewer than ten atoms.", "run_times": ["r²SCAN and HSE06 on the channel's crystal (4 atoms): 11 s on 16 vCPUs (Intel Xeon).", "melt, quench and vibrations of the glass with PET-MAD, 6 runs (120 atoms): 2,001 to 2,997 s each on 4 vCPUs (AMD EPYC, Intel Xeon).", "r²SCAN relaxation of the glass in the DFT code, 6 runs (120 atoms): 255 to 1,014 s each on 16 vCPUs (AMD EPYC, Intel Xeon).", "levels of the glass in the DFT code, once with HSE06 and twice with dielectric-dependent PBE0, 6 runs (120 atoms): 254 to 688 s each on 16 vCPUs (AMD EPYC, Intel Xeon).", "melt and quench of the insulator on the channel with PET-MAD, 10 runs (302 atoms): 736 to 1,907 s each on 16 vCPUs (AMD EPYC, Intel Xeon).", "r²SCAN relaxation of the stack in the DFT code, 10 runs (392 atoms): 367 to 690 s each on 16 vCPUs (AMD EPYC, Intel Xeon)."]}